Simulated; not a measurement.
{"title": "Later ligand exchange, on hydroxylated α-Al₂O₃(0001), with 15.3 bridging OH per nm²: first GaEt₃ binds at O–H and loses Et as C₂H₆; then the grafted group loses Et as C₂H₆ to another O–H; and in this step the grafted group loses Et as C₂H₆ to another O–H", "sort": "later ligand exchange", "process": "Steps of this sort occur in a precursor's half-cycle of atomic layer deposition. These molecules and this surface are one of many combinations that were calculated for comparison, and need not be a working process.", "equation": "O–H* + (O)₂GaEt* → (O)₃Ga* + C₂H₆", "notation": "A star marks what is bound to the surface. The atoms before a grafted atom count the surface's hydrogens that its ligands have taken, and it may be bonded to more. Et is ethyl.", "surface": "hydroxylated α-Al₂O₃(0001), with 15.3 bridging OH per nm², carrying the product of O–H* + GaEt₃ → O–GaEt₂* + C₂H₆, and then of O–H* + O–GaEt₂* → (O)₂GaEt* + C₂H₆. Its Ga atom is bonded to two O and one OH of the face's own", "molecules": ["GaEt₃, triethylgallium (TEGa)", "C₂H₆, ethane"], "series": [{"series": "on several surfaces: first GaEt₃ binds at X–H and loses Et as C₂H₆; then the grafted group loses Et as C₂H₆ to another X–H; and in this step the grafted group loses Et as C₂H₆ to another X–H", "what_changes": "the surface", "here": "hydroxylated α-Al₂O₃(0001), with 15.3 bridging OH per nm²"}, {"series": "on hydroxylated α-Al₂O₃(0001), with 15.3 bridging OH per nm²: first MEt₃ binds at O–H and loses Et as C₂H₆; then the grafted group loses Et as C₂H₆ to another O–H; and in this step the grafted group loses Et as C₂H₆ to another O–H", "what_changes": "the central atom M", "here": "Ga"}, {"series": "on hydroxylated α-Al₂O₃(0001), with 15.3 bridging OH per nm²: first GaL₃ binds at O–H and loses L as HL; then the grafted group loses L as HL to another O–H; and in this step the grafted group loses L as HL to another O–H", "what_changes": "the ligand L", "here": "Et"}, {"series": "on hydroxylated α-Al₂O₃(0001), with 15.3 bridging OH per nm²: GaEt₃ loses one Et after another, the first as it arrives from the gas", "what_changes": "the number of ligands already lost", "here": 2}], "method": {"slab": "The slab was cut from the bulk crystal, with 4 Al–O₃–Al layers, of which the lowest is held. Each outer Al was replaced by three H. Its back is bare and relaxed. The cell has r²SCAN+rVV10's own lattice constants. For this record DFT relaxed all but the 35 held atoms of the slab's 160 (Al₄₉GaC₂H₂₄O₈₄), in a periodic cell of 12.58 by 12.58 Å at 120° (1.37 nm²) that is 25 Å high. Any DFT that went into making the slab beforehand, as for its lattice constants, was done in our DFT code, another plane-wave PAW code.", "dft": "Plane-wave PAW DFT in VASP 6.6.1, with a cutoff of 500 eV, the Γ point alone, Gaussian smearing of 0.01 eV and a dipole correction. Each gas is one molecule in a box, at the same cutoff. The PAW datasets are VASP's Al, C_GW_new, Ga_d, H_GW and O_GW_new, whose projectors are applied in real space on slabs. Structures were converged on r²SCAN+rVV10's own forces, to 0.03 eV/Å unless a doubt says otherwise, by our optimiser, in which a learned potential only chooses the next point. Each energy is then a single point from a fresh start, with its total moment held at a whole number. Where a closed shell on a slab had orbitals that polarise easily, or a narrow gap, a start with opposed moments was tried too, and a triplet if that won, if the gap was narrow or, in r²SCAN+rVV10, if one atom had filled and empty levels close together. A molecule with a small gap was tried at other total moments. Other methods began from r²SCAN+rVV10's moments, and on a slab kept an open shell's total. The lowest state is given, and that search can miss a lower one. The values in HSE06-D3(BJ), rev-vdW-DF2 and RPBE are such single points on r²SCAN+rVV10's structures, and not those methods' own minima or saddles. RPBE has no dispersion term, so can put a state that dispersion binds, as it does a large adsorbed molecule, far too high. Short launches in RPBE start each run, seed its spins, and print the charges of r²SCAN+rVV10's orbitals, which they then hold still. Their energies and forces, of which VASP can warn, aren't used.", "search": "Paths were searched with the potential PET-MAD (PET-MAD-S 1.6, learned from r²SCAN without spin), with D3(BJ) added. From 9 choices of reacting atoms it relaxed 208 poses with the bonds half made, tried to climb from 32 of them to saddles, and drove the bonds from 20 other starts, and found 44 paths, repeats included. The choices were of these sorts: at an OH bonded to two Al and one Ga, with that group's own hydrogen; at an OH bonded to two Al, with that group's own hydrogen; at an OH bonded to two Al and one Ga, with the proton of a neighbour, an OH bonded to two Al; at an OH bonded to two Al, with the proton of a neighbour, an OH bonded to two Al. A second learned potential made 168 further searches for saddles. 3 of the lowest paths were then tried in DFT. The record gives one that runs downhill from the gas if there is one, and otherwise the lowest, preferring those without side reactions. Each saddle has a negative curvature in DFT, and was followed down on both sides. A lower path, or another reaction altogether, may exist.", "zero_point_terms": "They are harmonic, from the vibrations of 14 atoms at and around the reacting bonds, with all the others held. Each is for r²SCAN+rVV10's own states, and needn't suit a method whose value is between others. DFT's are from central differences of 0.03 Å, which soften the turning of an X–H, so that a free H₂'s or HF's reads up to about 200i cm⁻¹. "}, "known_errors": ["This sort of step missed our check against measurements. Against 4 measured apparent activation energies, of silanes with silica's OH and of water with Al–CH₃, with zero-point terms added, r²SCAN+rVV10 was off by 0.27 eV on average (31% of their mean size), and too low in 2. On the same structures the error was 0.26 eV (30%) in HSE06-D3(BJ), 0.28 eV (33%) in rev-vdW-DF2, 0.48 eV (56%) in RPBE. Of 5 differences over 0.3 eV between those cases, r²SCAN+rVV10 had the right sign in 3, and was off by 0.45 eV (55%) on average. One reference was measured in supercritical CO₂, and one is our slope through two measured rates. No barrier of a metal precursor, or on a nitride, was checked. As a rough test of energies, one molecule's ligand exchanges in r²SCAN+rVV10 released this share of a whole cycle's measured heat, which includes the film's condensation: 72% for Al₂O₃. These checks, and any counts of repeated searches, are from calculations in our DFT code, another code. On our DFT code's structures for 81 cases, VASP's barriers and energies differed from that code's by a mean 0.016 eV in r²SCAN+rVV10 (1.4% of their mean size), by 0.009 eV or less in HSE06-D3(BJ) and RPBE (under 1%), and by 0.031 eV in rev-vdW-DF2 (3%). In the 38 quickest of 64 cases that were repeated whole, r²SCAN+rVV10's values differed by a median 0.013 eV (1%). But three of those searches ended with another path or site, and had values up to fourfold, or 1.5 eV, apart.", "In 97 random steps of this kind, searched with one potential, a second search with twice the tries found a path more than 0.1 eV lower, or one with no barrier, in 16, where barriers averaged 0.9 eV. Three slower ones hadn't ended, and neither search can find a mechanism that wasn't among its routes.", "In our DFT code, a finer k-mesh moved barriers and reaction energies by under 0.01 eV on average (under 1%), and by 0.17 eV at most.", "Energies are electronic ones, extrapolated to no smearing, with no zero-point, thermal or entropy terms and no spin–orbit coupling. They hold for this slab and coverage, and the slab's size wasn't varied for this case."], "reacting_bonds": {"site_and_mechanism": "at an OH bonded to two Al and one Ga, with that group's own hydrogen", "bonds_to_form": ["H141–C155"], "bonds_to_break": ["O122–H141", "Ga153–C155"]}, "outcome": "One saddle was found on the path.", "values": [{"quantity": "barrier", "definition": "The energy of the saddle less that of the surface before the step.", "eV": {"r²SCAN+rVV10": 1.56, "HSE06-D3(BJ)": 1.61, "rev-vdW-DF2": 1.53, "RPBE": 1.65}, "agreement": "The slab's 3 methods with dispersion span 0.08 eV, or 5% of r²SCAN+rVV10's value.", "zero_point_term_to_add_eV": {"r²SCAN+rVV10": -0.13}}, {"quantity": "reverse barrier", "definition": "The energy of the saddle less that of the path's end.", "eV": {"r²SCAN+rVV10": 1.24, "HSE06-D3(BJ)": 1.3, "rev-vdW-DF2": 1.22, "RPBE": 1.37}, "agreement": "The slab's 3 methods with dispersion span 0.08 eV, or 6% of r²SCAN+rVV10's value.", "zero_point_term_to_add_eV": {"r²SCAN+rVV10": -0.12}}, {"quantity": "reaction energy", "definition": "The energy of the products apart less that of the surface before the step. It's negative where the step releases energy. The surface after was relaxed from this path's end, and may not be in its lowest form.", "eV": {"r²SCAN+rVV10": 0.53, "HSE06-D3(BJ)": 0.52, "rev-vdW-DF2": 0.45, "RPBE": 0.01}, "agreement": "The slab's 3 methods with dispersion agree on the sign, and span 0.08 eV, or 15% of r²SCAN+rVV10's value.", "zero_point_term_to_add_eV": {"r²SCAN+rVV10": -0.04}}, {"quantity": "reaction energy before anything leaves", "definition": "The energy of the path's end less that of the surface before the step.", "eV": {"r²SCAN+rVV10": 0.33, "HSE06-D3(BJ)": 0.32, "rev-vdW-DF2": 0.31, "RPBE": 0.28}, "agreement": "The slab's 3 methods with dispersion agree on the sign, and span 0.02 eV, or 6% of r²SCAN+rVV10's value. RPBE, without dispersion, has the same sign as r²SCAN+rVV10.", "zero_point_term_to_add_eV": {"r²SCAN+rVV10": -0.02}}, {"quantity": "desorption energy of what leaves", "definition": "The energy of the products apart less that of the path's end. It includes the surface's relaxation afterwards, and no barrier to it was searched for.", "eV": {"r²SCAN+rVV10": 0.2, "HSE06-D3(BJ)": 0.21, "rev-vdW-DF2": 0.14, "RPBE": -0.27}, "agreement": "The slab's 3 methods with dispersion agree on the sign, and span 0.07 eV, or 35% of r²SCAN+rVV10's value. RPBE, without dispersion, has the opposite sign to r²SCAN+rVV10.", "zero_point_term_to_add_eV": {"r²SCAN+rVV10": -0.02}}], "rate_constants": {"about": "log₁₀ of rates in s⁻¹ over one saddle at one site, by harmonic transition-state theory. Each takes its method's energies, and r²SCAN+rVV10's quantum vibrations of the atoms that the zero-point terms cover, with those under 50 cm⁻¹ raised to that. The spread is that of the methods with dispersion. It isn't the whole error, since tunnelling, other paths, anharmonic motion and the other atoms' entropy are left out. None is given where a barrier is too low for the theory, or from a molecule that the method binds by under 3kT. They haven't been checked against measurements, and aren't rates of growth or etching.", "tables": [{"of": "From the surface before the step over the saddle.", "rates": [{"celsius": 100, "log10_per_second": {"r²SCAN+rVV10": -6.7, "HSE06-D3(BJ)": -7.3, "rev-vdW-DF2": -6.2, "RPBE": -7.9}, "spread_in_decades": 1.1}, {"celsius": 200, "log10_per_second": {"r²SCAN+rVV10": -2.5, "HSE06-D3(BJ)": -3.1, "rev-vdW-DF2": -2.2, "RPBE": -3.5}, "spread_in_decades": 0.9}, {"celsius": 300, "log10_per_second": {"r²SCAN+rVV10": 0.1, "HSE06-D3(BJ)": -0.3, "rev-vdW-DF2": 0.4, "RPBE": -0.7}, "spread_in_decades": 0.7}, {"celsius": 400, "log10_per_second": {"r²SCAN+rVV10": 2.0, "HSE06-D3(BJ)": 1.7, "rev-vdW-DF2": 2.3, "RPBE": 1.4}, "spread_in_decades": 0.6}]}, {"of": "Backwards from the path's end over the saddle. The molecule can desorb instead, so this doesn't rank gases by how readily they react.", "rates": [{"celsius": 100, "log10_per_second": {"r²SCAN+rVV10": -3.6, "HSE06-D3(BJ)": -4.4, "rev-vdW-DF2": -3.3, "RPBE": null}, "spread_in_decades": 1.1}, {"celsius": 200, "log10_per_second": {"r²SCAN+rVV10": -0.5, "HSE06-D3(BJ)": -1.1, "rev-vdW-DF2": null, "RPBE": null}}, {"celsius": 300, "log10_per_second": {"r²SCAN+rVV10": 1.6, "HSE06-D3(BJ)": 1.1, "rev-vdW-DF2": null, "RPBE": null}}, {"celsius": 400, "log10_per_second": {"r²SCAN+rVV10": 3.1, "HSE06-D3(BJ)": 2.6, "rev-vdW-DF2": null, "RPBE": null}}]}]}, "notes": ["A separate search over sites and conformers found no product of this equation alone that lies more than 0.05 eV below this path's.", "HSE06-D3(BJ)'s exact exchange is on VASP's coarser grid (PRECFOCK = Fast). "], "states": {"about": "All of these are r²SCAN+rVV10's, unless a key names another method. An atom's number is its place in the cell, and a bonded neighbour is any atom within about 1.3 times the sum of the covalent radii, which at a saddle can be a mere contact. Energies count from the surface before the step, with any arriving gas far away. An imaginary wavenumber is from DFT's curvature along a direction that the optimiser's model gave, so its size is roughly a lower limit. A slab's gap and edges are those of the whole thin slab at its k-points, surface states and underside included, so they aren't the material's own. Where a molecule has no bound empty level, its LUMO is a state of its box. The dipole is the whole cell's, and is positive where its positive end is on top. Bader's charges are from VASP's smooth valence density, in basins that critic2 found, and in tests lay up to 0.23 e from those of our DFT code (about 6% of Si's, and 10% of H's). ", "in_order": [{"state": "the surface before the step", "is": "a minimum", "energy_eV": 0.0, "lengths_Å": {"H141–C155": 2.93, "O122–H141": 0.97, "Ga153–C155": 1.96}, "bonded_neighbours_Å": {"O122": "H141 0.97, Al108 1.88, Al101 2.07, Ga153 2.04", "H141": "O122 0.97", "Ga153": "O114 1.80, O133 1.83, O122 2.04, C155 1.96", "C155": "H159 1.10, H160 1.10, C154 1.53, Ga153 1.96"}, "bader_charges_e": {"O122": -1.43, "H141": 0.64, "Ga153": 1.71, "C155": -0.29}, "gap_eV": {"r²SCAN+rVV10": 4.81, "HSE06-D3(BJ)": 5.5}, "band_edges_from_the_vacuum_eV": {"r²SCAN+rVV10": {"highest_filled": -5.56, "lowest_empty": -0.75}, "HSE06-D3(BJ)": {"highest_filled": -6.33, "lowest_empty": -0.83}}, "dipole_e_Å": 0.66}, {"state": "the path's start", "is": "a minimum", "energy_eV": 0.0, "lengths_Å": {"H141–C155": 2.92, "O122–H141": 0.97, "Ga153–C155": 1.96}}, {"state": "the saddle", "is": "a saddle", "energy_eV": 1.56, "lengths_Å": {"H141–C155": 1.41, "O122–H141": 1.28, "Ga153–C155": 2.19}, "angles_deg": {"O122–H141–C155": 158, "Ga153–C155–H141": 55}, "imaginary_wavenumber_per_cm": 1385, "bonded_neighbours_Å": {"O122": "Al108 1.82, Al101 1.94, Ga153 1.90", "H141": "Ga153 1.80", "Ga153": "O114 1.76, O133 1.78, O122 1.90, H141 1.80, C155 2.19", "C155": "H160 1.10, H159 1.10, C154 1.53, Ga153 2.19"}, "bader_charges_e": {"O122": -1.45, "H141": 0.43, "Ga153": 1.83, "C155": -0.42}, "gap_eV": {"r²SCAN+rVV10": 5.0, "HSE06-D3(BJ)": 5.71}, "dipole_e_Å": 0.8}, {"state": "the path's end", "is": "a minimum", "energy_eV": 0.33, "lengths_Å": {"H141–C155": 1.1, "O122–H141": 2.86, "Ga153–C155": 2.91}, "bonded_neighbours_Å": {"O122": "Ga153 1.77, Al108 1.81, Al101 1.93", "H141": "C155 1.10", "Ga153": "O114 1.76, O122 1.77, O133 1.78", "C155": "H160 1.09, H159 1.10, H141 1.10, C154 1.52"}, "bader_charges_e": {"O122": -1.46, "H141": -0.06, "Ga153": 1.84, "C155": 0.0}, "gap_eV": {"r²SCAN+rVV10": 5.1, "HSE06-D3(BJ)": 5.8}, "dipole_e_Å": 0.68}, {"state": "the surface after the step", "is": "a minimum", "bonded_neighbours_Å": {"O122": "Ga153 1.77, Al108 1.81, Al101 1.92", "Ga153": "O114 1.76, O122 1.77, O133 1.78, Al72 3.02"}, "bader_charges_e": {"O122": -1.46, "Ga153": 1.83}, "gap_eV": {"r²SCAN+rVV10": 5.09, "HSE06-D3(BJ)": 5.86}, "band_edges_from_the_vacuum_eV": {"r²SCAN+rVV10": {"highest_filled": -5.84, "lowest_empty": -0.75}, "HSE06-D3(BJ)": {"highest_filled": -6.59, "lowest_empty": -0.73}}, "dipole_e_Å": 0.63, "other_bonds_since_the_reactants": "Al72–Ga153 formed"}, {"state": "the leaving gas", "is": "a molecule of C₂H₆", "lengths_Å": {"H141–C155": 1.09}, "bonded_neighbours_Å": {"H141": "C155 1.09", "C155": "H141 1.09, H159 1.09, H160 1.09, C154 1.52"}, "bader_charges_e": {"H141": -0.01, "C155": 0.11}, "homo_lumo_gap_eV": {"r²SCAN+rVV10": 8.34, "HSE06-D3(BJ)": 8.75}}]}, "structures": {"about": "Positions in Å of the reacting groups and the atoms that hold them, with the vacuum along +z. The slab is periodic in its plane, so two bonded atoms may be printed a cell apart. The minima and saddles are r²SCAN+rVV10's.", "the path's start": "Al101 0.93 9.87 11.33; Al108 -1.85 9.36 11.69; O114 1.58 6.70 12.57; O122 -0.31 8.92 12.68; O133 -1.34 6.19 12.61; H141 -0.25 9.54 13.42; Ga153 0.04 7.06 13.43; C154 -1.52 7.75 15.79; C155 -0.11 7.36 15.36; H156 -1.84 8.70 15.34; H157 -2.25 6.98 15.50; H158 -1.61 7.88 16.88; H159 0.21 6.44 15.87; H160 0.61 8.13 15.65", "the saddle": "Al101 0.90 9.87 11.39; Al108 -1.83 9.38 11.71; O114 1.65 6.69 12.62; O122 -0.30 8.97 12.62; O133 -1.38 6.15 12.65; H141 -0.20 8.76 13.87; Ga153 0.02 7.16 13.09; C154 -1.54 8.08 15.68; C155 -0.14 8.05 15.08; H156 -2.08 8.99 15.37; H157 -2.13 7.22 15.36; H158 -1.54 8.07 16.78; H159 0.39 7.13 15.40; H160 0.50 8.84 15.49", "the path's end": "Al101 0.89 9.87 11.41; Al108 -1.82 9.39 11.74; O114 1.67 6.69 12.63; O122 -0.31 9.00 12.65; O133 -1.38 6.16 12.64; H141 -0.49 7.59 15.13; Ga153 0.01 7.26 12.75; C154 -1.21 5.69 15.90; C155 -0.10 6.68 15.60; H156 -1.98 6.12 16.55; H157 -1.68 5.36 14.97; H158 -0.81 4.80 16.41; H159 0.67 6.24 14.97; H160 0.40 7.03 16.51"}, "run_times": ["search for the lowest product with the learned potential PET-MAD and D3(BJ), 3 runs (160 to 176 atoms): 418 to 862 s each on 16 vCPUs (AMD EPYC).", "first guesses at the step's saddles with the learned potential PET-MAD and D3(BJ), 3 runs (160 to 176 atoms): 747 to 1,257 s each on 16 vCPUs (AMD EPYC, Intel Xeon).", "relaxations with a learned potential, and not DFT, 3 runs (152 to 168 atoms): 17 to 62 s each on one shared H100.", "checks of the proposed structures with the learned potential PET-MAD and D3(BJ), 4 runs (160 to 176 atoms): 45 to 94 s each on 8 vCPUs (AMD EPYC, Intel Xeon).", "r²SCAN+rVV10 relaxation in VASP, with the learned potential PET-MAD choosing the steps, 16 runs (152 to 168 atoms): 350 to 1,482 s each on 32 vCPUs (AMD EPYC, Intel Xeon).", "r²SCAN+rVV10 single point in VASP, after a rough start in RPBE, 19 runs (152 to 168 atoms): 308 to 569 s each on 32 vCPUs (AMD EPYC, Intel Xeon).", "r²SCAN+rVV10 relaxation of a molecule in VASP, with the learned potential PET-MAD choosing the steps, 4 runs (8 to 22 atoms): 92 to 7,018 s each on 8 vCPUs (AMD EPYC, Intel Xeon).", "r²SCAN+rVV10 single point of a molecule in VASP, after a rough start in RPBE, 3 runs (8 to 22 atoms): 86 to 327 s each on 8 vCPUs (AMD EPYC, Intel Xeon).", "search for the step's paths with the learned potential PET-MAD and D3(BJ) (160 atoms): 3,054 s on 16 vCPUs (Intel Xeon).", "searches for saddles and their ends with a learned potential, and not DFT, 3 runs (160 atoms): 26 to 253 s each on one shared H100.", "turning groups about their bonds, with no energies: 2 s on 4 vCPUs (AMD EPYC).", "r²SCAN+rVV10 search for saddles and their ends in VASP, with the learned potential PET-MAD choosing the steps (160 atoms): 4,066 s on 32 vCPUs (AMD EPYC).", "rev-vdW-DF2 single point of a molecule in VASP, after a rough start in RPBE (8 atoms): 39 s on 8 vCPUs (Intel Xeon).", "RPBE single point of a molecule in VASP, after a rough start in RPBE (8 atoms): 20 s on 8 vCPUs (Intel Xeon).", "HSE06-D3(BJ) single point of a molecule in VASP, after a rough start in RPBE (8 atoms): 24 s on 8 vCPUs (Intel Xeon).", "rev-vdW-DF2 single point in VASP, after a rough start in RPBE, 4 runs (152 to 160 atoms): 320 to 541 s each on 16 vCPUs (AMD EPYC, Intel Xeon).", "RPBE single point in VASP, after a rough start in RPBE, 4 runs (152 to 160 atoms): 281 to 417 s each on 16 vCPUs (AMD EPYC, Intel Xeon).", "HSE06-D3(BJ) single point in VASP, after a rough start in RPBE, 4 runs (152 to 160 atoms): 860 to 1,750 s each on 32 vCPUs (AMD EPYC, Intel Xeon).", "r²SCAN+rVV10 force constants by finite differences in VASP, 4 runs (152 to 160 atoms): 4,447 to 9,525 s each on 32 vCPUs (AMD EPYC).", "r²SCAN+rVV10 force constants by finite differences in VASP (8 atoms): 1,238 s on 8 vCPUs (Intel Xeon)."]}